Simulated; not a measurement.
{"formula": "YScPdZn", "space_group": "F-43m", "property": "plasma frequency and Fermi velocity", "method": {"name": "r²SCAN", "program": "The DFT code and BoltzTraP2 26.3.1", "known_error": "In our tests on 28 metals, its plasma frequencies missed the measured ones by 13% in the median and were mostly too high, most of all in the magnets Fe and FeSn, at 1.7 and 2.6 times the measured."}, "notes": ["BoltzTraP2 interpolated the bands from 220 irreducible k-points. The sums over the Fermi surface are at 300 K, without spin–orbit coupling. The plasma frequency is Drude's, unscreened. All electrons are taken to have one mean free path λ, which isn't calculated. Correlations that make electrons heavier are left out."], "structure": {"cell": {"a": 6.855}, "sites": [["Y", "4a", 0, 0, 0], ["Sc", "4b", 0.5, 0.5, 0.5], ["Pd", "4c", 0.25, 0.25, 0.25], ["Zn", "4d", 0.75, 0.75, 0.75]], "relaxed_in": "r²SCAN", "starting_structure": "a calculated one from the Alexandria database"}, "values": {"plasma_frequency_eV": 4.69, "rms_fermi_velocity_1e5_m_per_s": 5.48, "resistivity_times_mean_free_path_1e-16_ohm_m2": 12.7}, "ground_state": {"method": "r²SCAN", "program": "dft", "energy_above_hull_meV_per_atom": 55, "magnetic_order": "none"}, "notes_on_the_results": {"notes": ["On their own k-mesh, these sums have 0.57 states per eV and atom at the Fermi level."]}, "run_times": {"this_property": ["r²SCAN single point with band energies, 5 runs (4 atoms, 8×8×8 k-mesh): from 13 s (bands at 220 k-points) to 21 s (bands at 104 k-points) on 4 vCPUs (Intel Xeon), summing to 82 s.", "BoltzTraP2, band interpolation and Boltzmann transport, 3 runs (4 atoms, 4 bands): from 7 s (45 irreducible k-points) to 11 s (220 irreducible k-points) on 4 vCPUs (Intel Xeon), summing to 25 s.", "Together these used 7.1 vCPU-minutes."]}}